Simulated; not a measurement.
{"material": "amorphous Al₃O₃N", "defect": "Si in place of Al", "method": "These results are calculated by density functional theory, in the hybrid HSE06 unless a key names another functional. The film is modelled by 6 periodic cells, with no surface, which were chosen from 12 for a low energy and a wide gap. First the learned potential PET-MAD-S 1.6 quenched them from the melt at about 60 K/ps, with springs to keep hot anions from pairing. r²SCAN then aged each by keeping whichever of over 100 local disturbances lowered it, and r²SCAN+rVV10 relaxed it to zero stress. Plain r²SCAN then relaxed its atoms once more. Each site is a random Al atom of a cell. The film only relaxes about the defect, and isn't melted or annealed with it, so an impurity that was there during growth may be bonded otherwise. Our plane-wave PAW DFT code relaxed each charge at fixed volume and spin, first in r²SCAN (500 eV) from distorted starts and from the neighbouring charges' structures, and then in HSE06 (450 eV) from the best of those, at the k-point (¼, ¼, ¼), with Γ too for the band edges. Spin–orbit coupling and zero-point motion are left out. Charged cells have Kumagai and Oba's correction, and vertical levels that of Gake et al., both in our own code, with the film's dielectric constants from perturbation theory in r²SCAN, at Γ in one to three of its cells.", "known_error": "In our tests, mostly on vacancies, H and main-group guests in oxides and nitrides, a site's thermodynamic level in HSE06 moved by 0.05 eV in VASP at the same structures (root mean square), by 0.2 in a cell four times as large, and by 0.2 with 60% more starts, which moved a mean of six sites by 0.1. Most hardly moved, and a few by 1 eV or more. Those starts moved HSE06's vertical levels by 0.4 eV, and formation energies in both HSE06 and r²SCAN by 0.2, apart from two sites in Si₃N₄. Where we compared them, HSE06's gaps of such cells lay from about 1.5 eV under measured ones (SiO₂ and AlN) to about 1 over (Nb₂O₅), so whether a level near an edge is in a real film's gap isn't settled.", "check_against_measurements": "We found no measured level of an identified defect in an amorphous nitride. In HSE06, eleven vertical levels in amorphous oxides were 0.9 eV from measured absorption, photoemission and detrapping energies (root mean square), which misses our bar of 0.6, though an absorption also has the attraction that these leave out. The error in a change was 1.2 eV, against 2.1 for predicting none. HSE06's thermodynamic levels in two silicate glasses failed against redox potentials in melts: under 80% of pairs were in order, and changes were worse than predicting none. A melt compensates each charge and these cells don't, and the errors follow the defect's charge, by about 1 eV for each unit.", "definitions": "A level is the Fermi level at which two relaxed charges are equal in energy, whatever barrier lies between them. A vertical level keeps the atoms of its first charge, and has no attraction between electron and hole. Each method's edges are its own highest filled and lowest empty levels of the same cell with nothing added. They can be tail states, and they and the film's own traps can lie on the miscoordinated atoms that a fast quench leaves. U is the level at which a charge gains an electron less that at which it loses one. It is given only at sites where every carrier is on or beside the defect, and the spin on the Si changes in both steps with no bond between anions made or broken, so its mean needn't be the difference of the mean levels. A carrier counts as spread if under about half of it lies in a sphere of 15 atoms' volume. So small a cell can't hold a shallow, hydrogen-like state. A state with no unpaired electron is spin-restricted. Each method has its own state of each charge, which is the lowest that it found, except that one with a spread carrier has to be 0.7 eV lower to count, and one with a carrier trapped elsewhere 0.5 eV. Charges that weren't tried can be lower, as the film itself can trap further carriers. A bond is any contact within 0.45 Å of the covalent radii's sum that no third atom bridges at over 80°. Formation energies have the Fermi level at the method's own valence edge, and exchange atoms with Si and fcc Al. They leave out what the glass itself gained, where undoing the defect shows a gain. If the Si held all the change, its formal valence would be the charge plus 3.", "charges_tried": ["+1", "0", "−1"], "sites": 6, "levels": [{"charges": "+1/0", "above_valence_edge_in_hse06_ev": {"mean": 4.48, "standard_deviation": 0.35, "sites": 6}, "below_conduction_edge_in_hse06_ev": {"mean": 0.09, "standard_deviation": 0.5, "sites": 6}, "above_valence_edge_by_site_in_hse06_ev": [4.66, 4.62, 3.98, 4.97, 4.22, 4.44], "above_valence_edge_where_all_carriers_are_on_or_beside_the_defect_in_hse06_ev": {"mean": 4.4, "standard_deviation": 0.42, "sites": 4}, "above_valence_edge_in_r2scan_ev": {"mean": 3.72, "standard_deviation": 0.36, "sites": 6}, "notes_on_hse06": ["At 2 of the 6 sites a carrier lies mainly on the film's atoms beyond the defect's first neighbours at charge 0, in a trap that the film has anyway or that the defect made.", "At 2 of the 6 sites it lies above the conduction edge, so charge 0 is at best metastable."]}, {"charges": "0/−1", "above_valence_edge_in_hse06_ev": {"mean": 3.57, "standard_deviation": 0.49, "sites": 6}, "below_conduction_edge_in_hse06_ev": {"mean": 1.0, "standard_deviation": 0.28, "sites": 6}, "above_valence_edge_by_site_in_hse06_ev": [3.59, 4.34, 3.7, 3.57, 3.46, 2.79], "above_valence_edge_where_all_carriers_are_on_or_beside_the_defect_in_hse06_ev": {"mean": 3.38, "standard_deviation": 0.4, "sites": 4}, "above_valence_edge_in_r2scan_ev": {"mean": 2.97, "standard_deviation": 0.44, "sites": 6}, "notes_on_hse06": ["At 2 of the 6 sites a carrier lies mainly on the film's atoms beyond the defect's first neighbours at charge 0, in a trap that the film has anyway or that the defect made."]}, {"charges": "+1/−1", "above_valence_edge_in_hse06_ev": {"mean": 4.03, "standard_deviation": 0.32, "sites": 6}, "below_conduction_edge_in_hse06_ev": {"mean": 0.54, "standard_deviation": 0.29, "sites": 6}, "above_valence_edge_by_site_in_hse06_ev": [4.13, 4.48, 3.84, 4.27, 3.84, 3.61], "above_valence_edge_in_r2scan_ev": {"mean": 3.34, "standard_deviation": 0.29, "sites": 6}}], "vertical_levels": [{"from_charge": "0", "to_charge": "+1", "above_valence_edge_in_hse06_ev": {"mean": 2.04, "standard_deviation": 0.48, "sites": 4}, "below_conduction_edge_in_hse06_ev": {"mean": 2.46, "standard_deviation": 0.73, "sites": 4}, "above_valence_edge_by_site_in_hse06_ev": [null, null, 1.54, 2.64, 1.78, 2.18], "notes_on_hse06": ["At 2 of the 6 sites there is no value, as a carrier lay away from the defect, the orbital nearest the gap wasn't the defect's, the changed state wasn't found on it, or a calculation failed. The mean leaves such sites out."]}, {"from_charge": "0", "to_charge": "−1", "above_valence_edge_in_hse06_ev": {"mean": 4.97, "sites": 1}, "below_conduction_edge_in_hse06_ev": {"mean": -0.08, "sites": 1}, "above_valence_edge_by_site_in_hse06_ev": [null, null, 4.97, null, null, null], "notes_on_hse06": ["At 5 of the 6 sites there is no value, as a carrier lay away from the defect, the orbital nearest the gap wasn't the defect's, the changed state wasn't found on it, or a calculation failed. The mean leaves such sites out.", "At 1 of the 6 sites it lies within the conduction band."]}, {"from_charge": "−1", "to_charge": "0", "above_valence_edge_in_hse06_ev": {"mean": 1.19, "standard_deviation": 0.68, "sites": 6}, "below_conduction_edge_in_hse06_ev": {"mean": 3.38, "standard_deviation": 0.55, "sites": 6}, "above_valence_edge_by_site_in_hse06_ev": [0.74, 0.78, 2.34, 1.64, 1.13, 0.53]}], "u_by_charge_in_hse06_ev": {"0": {"mean": -1.02, "standard_deviation": 0.62, "sites": 4}}, "states_in_hse06": [{"charge": "+1", "sites_where_it_is_the_lowest_of_the_charges_tried_somewhere_in_the_gap": 6, "sites_by_unpaired_electrons": {"0": 6}, "bonds_of_the_added_Si": {"O": {"mean_number": 2.8, "mean_length_angstrom": 1.7}, "N": {"mean_number": 1.5, "mean_length_angstrom": 1.79}}, "formation_energy_in_r2scan_ev": {"mean": -0.49, "standard_deviation": 0.38, "sites": 6}}, {"charge": "0", "sites_by_where_its_carriers_lie": {"on or beside the defect": 4, "some trapped elsewhere in the film": 2}, "sites_where_it_is_the_lowest_of_the_charges_tried_somewhere_in_the_gap": 0, "sites_by_unpaired_electrons": {"1": 6}, "sites_by_element_with_most_spin": {"Si": 4, "Al": 2}, "the_guests_spin_and_bonds_are_of": "the 4 of these sites with no carrier elsewhere", "spin_on_the_added_Si_where_the_state_has_unpaired_electrons": {"mean": 0.45, "standard_deviation": 0.12, "sites": 4}, "bonds_of_the_added_Si": {"O": {"mean_number": 2.2, "mean_length_angstrom": 1.75}, "N": {"mean_number": 1.5, "mean_length_angstrom": 1.79}}, "formation_energy_in_r2scan_ev": {"mean": 3.23, "standard_deviation": 0.55, "sites": 6}}, {"charge": "−1", "sites_by_where_its_carriers_lie": {"on or beside the defect": 6}, "sites_where_it_is_the_lowest_of_the_charges_tried_somewhere_in_the_gap": 6, "sites_by_unpaired_electrons": {"0": 6}, "bonds_of_the_added_Si": {"O": {"mean_number": 2.2, "mean_length_angstrom": 1.76}, "N": {"mean_number": 1.0, "mean_length_angstrom": 1.82}, "Al": {"mean_number": 0.3, "mean_length_angstrom": 2.45}}, "formation_energy_in_r2scan_ev": {"mean": 6.2, "standard_deviation": 0.76, "sites": 6}}], "film": {"cells": 6, "atoms_in_a_cell": {"Al": 48, "N": 16, "O": 48}, "atoms_of_all_its_cells_by_number_of_bonds_in_r2scan": {"Al": {"4": 186, "5": 93, "6": 9}, "N": {"3": 4, "4": 92}, "O": {"2": 8, "3": 255, "4": 25}}, "density_in_r2scan_rvv10_g_per_cm3": 3.16, "static_dielectric_constant_in_r2scan": 9.03, "electronic_dielectric_constant_in_r2scan": 3.19, "gap_in_hse06_ev": 4.57, "gap_in_r2scan_ev": 3.68, "cells_found_to_trap_one_hole_stably_with_nothing_added_in_hse06": "6 of 6", "level_of_that_hole_above_valence_edge_in_hse06_ev": {"mean": 0.97, "standard_deviation": 0.38, "sites": 6}, "cells_found_to_trap_one_electron_stably_with_nothing_added_in_hse06": "0 of 6"}, "run_times": ["a batch of r²SCAN relaxations in our DFT code, 78 runs (112 atoms): 11 to 713 s each on 16 vCPUs (AMD EPYC, Intel Xeon).", "a batch of r²SCAN single points in our DFT code, 6 runs (112 atoms): 9 to 14 s each on 16 vCPUs (AMD EPYC).", "a batch of HSE06 relaxations in our DFT code, 30 runs (112 atoms): 41 to 602 s each on 16 vCPUs (AMD EPYC).", "a batch of HSE06 single points in our DFT code, 12 runs (112 atoms): 21 to 251 s each on 16 vCPUs (AMD EPYC)."]}